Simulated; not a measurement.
{"formula": "MgIrF6", "space_group": "R-3", "property": "dielectric response", "method": {"name": "r²SCAN finite displacements for the vibrations and the Born charges, by forces and Berry phases, and HSE06 perturbation theory for the electronic permittivity, at 0 K, in its magnetic order", "program": "dft", "known_error": "In our tests of this method on magnetic insulators in which HSE06 gave a value, most of them with a U, the electronic permittivity was typically 5% from the measured one (12 crystals, whose mean errors reached 10%), and the static one typically 7% (15, many measured at room temperature, whose mean errors reached 21%), but no tested crystal had a moment on a 4d or 5d metal."}, "notes": ["Perturbation theory here doesn't take r²SCAN with spin, so the electronic permittivity is HSE06's, on the same structure.", "The indices and the reflectance, at normal incidence, hold well below the gap and above the vibrations, and the polarisability is by Clausius and Mossotti's relation. A single permittivity is a mean over directions, and the single index and the reflectance follow from the mean electronic permittivity. The principal indices are listed lowest first, and the birefringence is their spread.", "Tensors have x along a and y in the plane of a and b, and a Born tensor is that of the atom at its site's listed position, with a row for each direction of the field.", "The listed frequencies are harmonic, at Γ and transverse, with each degenerate set given once. Stability away from Γ wasn't calculated.", "The values leave out spin–orbit coupling.", "The remaining notes are on the crystal's structure and ground state.", "With spin–orbit coupling a gap in r²SCAN is usually too narrow, so it needn't be nearer the real one than the gap without.", "The magnetic orders were compared without spin–orbit coupling, which is strong on Ir, and can change which is lowest.", "r²SCAN can choose the wrong magnetic order, or give one to a crystal that really has none."], "caution": "Some of these results are doubtful; see the notes after them.", "values": {"static_permittivity": 4.61, "electronic_permittivity": 2.4, "ionic_permittivity": 2.21, "refractive_index": 1.55, "principal_refractive_indices": [1.544, 1.544, 1.555], "birefringence": 0.012, "reflectance_below_the_gap": 0.046, "electronic_polarisability_Å3_per_formula_unit": 7.55, "static_permittivity_tensor": [[4.51, 0, 0], [0, 4.51, 0], [0, 0, 4.82]], "electronic_permittivity_tensor": [[2.38, 0, 0], [0, 2.38, 0], [0, 0, 2.42]], "born_charges_e": [{"site": "Mg", "mean": 2.46, "tensor": [[2.37, -0.5, 0], [0.5, 2.37, 0], [0, 0, 2.65]]}, {"site": "Ir", "mean": 3.53, "tensor": [[3.53, 0.07, 0], [-0.07, 3.53, 0], [0, 0, 3.52]]}, {"site": "F", "mean": -1.0, "tensor": [[-0.97, -0.4, 0.47], [-0.54, -0.99, 0.5], [0.54, 0.45, -1.03]]}], "infrared_active_frequencies_cm-1": [199, 243, 258, 261, 384, 387, 570, 570], "permittivity_that_each_adds": [0.27, 0.09, 0.26, 0.25, 0.39, 0.18, 0.28, 0.51], "other_optical_frequencies_cm-1": [132, 214, 244, 252, 406, 652], "highest_polar_longitudinal_frequency_cm-1": 679}, "structure": {"cell": {"a": 5.025, "c": 13.673}, "sites": [["Mg", "3a", 0, 0, 0], ["Ir", "3b", 0, 0, 0.5], ["F", "18f", 0.0059, 0.3696, 0.2498]], "relaxed_in": "r²SCAN", "starting_structure": "a calculated one, made by putting other elements into a structure from the Materials Project or the Crystallography Open Database and relaxing it with the learned potential PET-OMat"}, "ground_state": {"method": "r²SCAN", "program": "dft", "energy_above_hull_meV_per_atom": 0, "magnetic_order": "ferromagnetic", "kind_of_order_is_decided_in_this_method": false}, "notes_on_the_results": {"notes": ["Of the 2.21 that the ions add to the mean permittivity, 0.51 comes from the vibration at 570 cm⁻¹ (kinetic energy 86% F and 13% Ir), 0.39 from that at 384 cm⁻¹ (54% Mg and 38% F) and 0.28 from that at 570 cm⁻¹ (85% F and 14% Ir). The lowest vibration that adds 0.1 or more is at 199 cm⁻¹ (95% F), and adds 0.27. The polar vibrations' mean frequency, weighted by what each adds and taken over inverse squares, is 316 cm⁻¹.", "The lowest optical vibration's kinetic energy is 100% F, and the highest one's 100% F.", "Where the gap without exact exchange is narrow or closed, as it is here, HSE06's electronic permittivity can be far off.", "The structure's symmetry forbids piezoelectricity.", "For comparison, the crystal was relaxed again and calculated wholly in PBEsol, with a U of 2.5 eV on Ir. Its volume there is 2.8% larger. Its gap on the k-mesh is then 0.95 eV. That gives a mean electronic permittivity of 2.67 and a static one of 4.95, with the lowest vibration at 116 cm⁻¹. That relaxation, and any run in PBEsol with phonons or Berry phases, count in this record's times, but not in its values.", "The remaining notes are on the crystal's structure and ground state.", "The magnetic order is undecided, since the lowest states are too close to rank with confidence.", "The gap depends on the order: in r²SCAN and on the same k-points, another state, with opposed spins and no net moment, has a gap that is 0.06 eV wider.", "Without a U, the gap in r²SCAN of a compound with moments on an open d shell can be several times too narrow.", "Spin–orbit coupling takes the ground state's largest spin moment from 0.52 to 0.31 μB."]}, "run_times": {"this_property": ["r²SCAN finite-difference Γ-point phonons with their ground state (8 atoms, 432 k-points, spin-polarised): 1.9 min on 16 vCPUs (AMD EPYC).", "r²SCAN single point with Berry-phase polarisation (8 atoms, 8×8×8 k-mesh, spin-polarised): 15 s on 4 vCPUs (AMD EPYC).", "r²SCAN single point with Berry-phase polarisation, 8 runs (8 atoms, 8×8×8 k-mesh, spin-polarised): 20 to 25 s each on 16 vCPUs (AMD EPYC), summing to 2.9 min.", "HSE06 single point (8 atoms, 98 k-points, spin-polarised): 20 s on 16 vCPUs (AMD EPYC).", "HSE06 DFPT permittivity and Born charges with their ground state (8 atoms, 98 k-points, further k-points of its own for the field's response, spin-polarised): 2.8 min on 16 vCPUs (AMD EPYC).", "PBEsol+U single point, 6 runs (8 atoms, spin-polarised): from 3 s (4×4×4 k-mesh, light settings) to 6 s (432 k-points) on 4 vCPUs, summing to 28 s.", "PBEsol+U search for the lowest filling of the orbitals, 2 runs (8 atoms, 3×3×3 k-mesh, spin-polarised, light settings): 1 to 10 s each on 4 vCPUs.", "PBEsol+U relaxation (8 atoms, 6×6×6 k-mesh, spin-polarised, 8 steps): 11 s on 4 vCPUs (AMD EPYC).", "PBEsol+U single point with band energies, 2 runs (8 atoms, 432 k-points, spin-polarised): 9 s (bands at 50 k-points) and 39 s (bands at 247 k-points) on 4 vCPUs (Intel Xeon).", "PBEsol+U DFPT Γ-point phonons, permittivity and Born charges with their ground state (8 atoms, 6×6×6 k-mesh, further k-points of its own for the field's response, spin-polarised): 40 s on 16 vCPUs (AMD EPYC).", "Together these used 2.4 vCPU-hours."]}}